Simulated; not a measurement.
{"fragment": "NbF5", "formula": "NbF5", "covered_by": "Nb*, 26 in the cell, or 16.9 a nm²", "face": "NbSi₂(10-12)", "about": "Part of a network of reactions for the thermal atomic layer deposition of NbSi2 on itself. The slab was cut from the crystal at rev-vdW-DF2's lattice (a = 4.810, c = 6.607 Å), and is 7.6 Å thick, with its lowest 52% of atoms held and Si outermost. In rev-vdW-DF2 it had the lowest surface energy, by only 1 to 3%, of 24 endings of 6 low-index faces that aren't polar, each in its smallest cell, at chemical potentials midway between those of the film's equilibria with its two neighbouring solids. In rev-vdW-DF2's tests of this slab with Cl, CO and an adatom, a finer k-mesh than the energies' moved an energy of adsorption by up to 0.006 eV (0.5%), a wider cell (where the site was the same) by 0.01 eV (1.0%), and more held layers by 0.03 eV (2.5%), where the percentages are of those energies' mean size.", "method": "Plane-wave PAW DFT in our DFT code. rev-vdW-DF2 made the structures and vibrations, from starts that learned potentials proposed, and r²SCAN+rVV10, optB88-vdW and RPBE are single points on those structures. optB88-vdW is close kin to rev-vdW-DF2, so their agreement shows little. RPBE has no dispersion, so it binds large fragments too weakly, to the slab and to each other. A star marks what is adsorbed. Energies are electronic, with no zero-point energy unless they say so. PET-MAD ran with D3 dispersion. The slab is Nb27Si60, with its lowest 45 atoms held, in a cell of 1.53 nm² by 25 Å, with a dipole correction. Its k-mesh is 2×2 shifted for structures and 3×3 shifted for energies, which are extrapolated from a Gaussian smearing of 0.2 eV. Each energy had a search for lower electronic states. rev-vdW-DF2's also tested for a magnet, and the other methods have spin only where it found one. In a bond or a structure the slab's atoms are marked (s) and the layer's (l), and z is from the slab's highest atom under the layer alone. Atoms count as bonded within 1.22 times the sum of their covalent radii plus 0.1 Å, and hollows of different stacking aren't told apart. Wavenumbers are with the slab held still, so by the reduced mass the stretch of a bond to one of its atoms is too low, by up to about half where that atom is much the lighter. The layer is held still too, so the stretch of a heavy atom's bond to one of its light atoms can be several times too low. The layer serves as the surface. Its atoms stay near their places in the lowest arrangement found in which all touch the slab, and none of the slab's moves by over about 1.8 Å. Each energy is taken against that layer alone. Whatever the equation names is added to the whole layer. Whether such a layer would form, or last at a process's temperature, isn't tested here.", "the_layer_alone_in_rev-vdW-DF2": {"copies_by_their_bonds": {"Nb to 1 Si": 9, "Nb to 1 Nb and 2 Si": 4, "Nb to 2 Nb and 5 Si": 3, "Nb to 1 Nb and 3 Si": 3, "Nb to 3 Nb and 4 Si": 3, "Nb to 2 Nb and 3 Si": 2, "Nb to 1 Nb and 1 Si": 1, "Nb to 2 Nb and 4 Si": 1}, "contacts_of_bonding_length_between_copies": {"Nb–Nb": 82}, "it_rebuilds_the_face": "It moves atoms of the slab by up to about 1.8 Å."}, "known_errors": ["Against 9 binding energies of H, O and small molecules on Ru, Rh and Ir, derived from measurements, the mean absolute error was 0.33 eV (29% of the mean size) in rev-vdW-DF2, 0.49 (43%) in r²SCAN+rVV10, 0.33 (29%) in optB88-vdW and 0.29 (25%) in RPBE. In rev-vdW-DF2, all of them were too strong. RPBE's error is mostly that of NH₃ and two alkanes, which it binds too weakly or not at all. In rev-vdW-DF2, 7 differences between them of over 0.2 eV (0.61 on average) were 25% off, and 100% had the right sign. So rev-vdW-DF2 missed our pass mark (0.2 eV and 25%, with differences under 50% off and 85% right in sign). Trends between faces are barely tested. No measured case had a halogen, a precursor or a large ligand, or was on Mo or a compound.", "In all 26 whole reactions that were checked against tabulated enthalpies (of metal halides, carbonyls and RuO₄), all four methods put the way from the gaseous precursor to the film too far uphill, by a mean 1.6 to 1.9 eV a molecule (47% to 57% of the mean size). Their spread doesn't show this error, and how it's shared among the steps is unknown.", "That check is of clean faces. Among spectators only two values were checked, water's binding among O on Ru and CO's barrier to burning among O on Rh (with 0.44 of a layer, against the measured 0.5), and the mean absolute error was 0.18 eV (20% of the mean size) in rev-vdW-DF2, 0.33 (37%) in r²SCAN+rVV10, 0.18 (21%) in optB88-vdW and 0.27 (30%) in RPBE. These are too few for a pass.", "A lower arrangement may exist. A fragment that is no step's reactant has seldom had such a start.", "Of 161 random states and tops on covered faces, a search twice as long from another seed found one lower by over 0.1 eV for 29 (18%), by 1.12 eV at most, and only a higher one for 25. It found one for 1 of the 2 that had none.", "In 14 random cases with no spin in the narrower cells, VASP's r²SCAN+rVV10 gave the saddles' heights over their two ends within 0.008 eV of this program's on average (1.0% of their mean size), and 0.04 eV at worst."], "search": "The learned potential PET-MAD relaxed 112 starts, and then 96 changes to the lowest. The starts brought the free molecule down onto the layer, and as that could bond its centre to the surface, 72 more were docked. Another learned potential relaxed the lowest again, with more starts. DFT relaxed 5 of the proposed structures.", "reaction": "NbF5(g) → NbF5*", "its_energy_eV": {"covered": {"rev-vdW-DF2": -5.03, "r²SCAN+rVV10": -5.85, "optB88-vdW": -5.21, "RPBE": -3.73, "range": "2.12 eV, 43% of their mean size (0.82 eV without RPBE)", "signs": "agree"}, "clean": {"rev-vdW-DF2": -0.71, "r²SCAN+rVV10": -1.01, "optB88-vdW": -0.78, "RPBE": 0.67}}, "rise_from_the_clean_face_eV": {"rev-vdW-DF2": -4.32, "r²SCAN+rVV10": -4.83, "optB88-vdW": -4.43, "RPBE": -4.4, "range": "0.51 eV, 11% of their mean size (0.51 eV without RPBE)", "signs": "agree"}, "in_rev-vdW-DF2": {"bonded": "Nb to 5 Nb; F to 1 Nb (×5)", "bonded_on_the_clean_face": "Nb to 2 Nb and 3 Si; F to 1 Si (×3); F to 1 Nb", "bonds_to_the_slab_Å": {"Nb1–Nb(l)": [2.58, 3.16, 3.21, 3.27, 3.28], "F2–Nb(l)": [2.09], "F3–Nb(l)": [2.11], "F4–Nb(l)": [2.08], "F5–Nb(l)": [2.11], "F6–Nb(l)": [2.11]}, "own_bonds_Å": {"Nb1–F2": 2.1, "Nb1–F3": 2.12, "Nb1–F4": 2.09, "Nb1–F5": 2.19, "Nb1–F6": 2.19}, "bader_charge_e": -2.06, "bader_charges_e": {"Nb1": 1.54, "F2": -0.71, "F3": -0.72, "F4": -0.71, "F5": -0.74, "F6": -0.73}, "work_function_eV": {"the_layer_alone": 4.07, "with_it": 4.46}, "wavenumbers_cm-1": "98 108 115 193 204 210 234 246 296 306 325 336 346 369 377 389 414 417", "structure_Å": "Nb1 0.00 0.00 3.70; F2 1.98 -0.69 3.72; F3 1.18 1.74 3.98; F4 -1.93 -0.67 4.13; F5 -0.09 -2.19 3.66; F6 -1.28 1.69 4.25; Nb(l) 2.48 -0.73 1.69; Nb(l) -0.20 0.24 1.13; Nb(l) -2.01 2.20 2.34; Nb(l) -2.74 -0.54 2.22; Nb(l) 0.78 2.70 2.15; Nb(l) -0.77 -3.17 1.92"}, "doubts": ["Some of these results are doubtful; see the notes after them."], "notes_on_the_results": {"doubts": ["NbF5* moves distant atoms of the slab or the layer by up to 0.48 Å, so its energy may include a change of the face itself.", "In rev-vdW-DF2 4 of 5 starts of NbF5* didn't stay as they were. The lowest of those became NbF4* + F*, 0.73 eV below the given state, which may be short-lived.", "On PET-MAD 23 of 112 starts of NbF5* broke up, so it may split as it lands. Its state is only the lowest that stayed whole.", "In NbF5* on the clean face one Nb–F bond is 2.40 Å, against another's 1.89, so that ligand has nearly left.", "The layer itself may not last. In rev-vdW-DF2 a structure of it in which one of the slab's atoms left its site lay 1.15 eV lower, and was set aside."]}, "run_times": ["a search for a fragment's layers with the learned potential PET-MAD (117 atoms): 2,998 s on 16 vCPUs (AMD EPYC).", "anneals by molecular dynamics, and relaxations with a learned potential, and not DFT (113 atoms): 100 s on one shared H100.", "relaxations with a learned potential, and not DFT, 2 runs (113 to 119 atoms): 2 to 18 s each on one shared H100.", "rev-vdW-DF2 relaxation of a slab in our DFT code, 10 runs (113 to 119 atoms): 130 to 441 s each on 16 vCPUs (AMD EPYC, Intel Xeon).", "rev-vdW-DF2 single point on a slab in our DFT code, with a search for lower electronic states, 3 runs (113 to 119 atoms): 83 to 1,128 s each on 16 vCPUs (AMD EPYC, Intel Xeon).", "a search for a fragment's poses with the learned potential PET-MAD (119 atoms): 1,541 s on 16 vCPUs (AMD EPYC).", "r²SCAN+rVV10 single point on a slab in our DFT code, with a search for lower electronic states, 2 runs (113 to 119 atoms): 186 to 237 s each on 16 vCPUs (AMD EPYC).", "optB88-vdW single point on a slab in our DFT code, with a search for lower electronic states, 2 runs (113 to 119 atoms): 61 to 71 s each on 16 vCPUs (AMD EPYC).", "RPBE single point on a slab in our DFT code, with a search for lower electronic states, 2 runs (113 to 119 atoms): 59 to 224 s each on 16 vCPUs (AMD EPYC, Intel Xeon).", "rev-vdW-DF2 force constants of an adsorbate by finite differences in our DFT code (119 atoms): 697 s on 16 vCPUs (AMD EPYC)."]}